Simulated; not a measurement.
{"formula": "Ca2Ru2CAs2", "space_group": "C2/m", "property": "Mössbauer parameters", "of": {"nucleus": "99Ru"}, "method": {"name": "r²SCAN", "program": "dft", "known_error": "In our tests its isomer shifts missed 11 measured ones by 0.06 mm/s on average, of a range of 1.9."}, "notes": ["The parameters are for atoms at rest. Velocities are for the γ ray of 89.4 keV. The coupling is eQVzz, for the excited level's tabulated quadrupole moment Q of +231 mb (Stone, IAEA, INDC(NDS)-0833, 2021).", "The isomer shift is against Ru metal, from the density at the nucleus by a straight line that is fitted to the measured shifts of 11 sites. Four of those are complex ions, which we calculated in salts of our own choice. We haven't compared this nucleus's calculated couplings with measured ones."], "values": {"sites": {"Ru": {"isomer_shift_mm_per_s": -0.22, "quadrupole_coupling_mm_per_s": 0.24, "Vzz_1e21_V_per_m2": 3.05, "asymmetry": 0.78, "Vzz_axis": "at 57° to its shortest bond (to C)"}}}, "structure": {"cell": {"a": 11.187, "b": 4.013, "c": 6.941, "beta": 124.53}, "sites": [["Ca", "4i", 0.4403, 0, 0.7006], ["Ru", "4i", 0.1863, 0, 0.0715], ["C", "2a", 0, 0, 0], ["As", "4i", 0.1766, 0, 0.7107]], "relaxed_in": "r²SCAN", "starting_structure": "a calculated one from the Alexandria database"}, "ground_state": {"method": "r²SCAN", "program": "dft", "energy_above_hull_meV_per_atom": 44, "magnetic_order": "none"}, "notes_on_the_results": {"notes": ["By Löwdin's projections, Ru's d orbitals hold 7.32 electrons, and dxy + dx²−y² − (dxz + dyz)/2 − dz² is −0.02, with z along the axis of Vzz. These counts move charge from anions to cations, so they compare only between sites with like neighbours, and to about 0.03 electron. A positive imbalance makes Vzz more positive, but uneven p orbitals, which aren't counted, often outweigh it."]}, "run_times": {"this_property": ["r²SCAN single point with electric field gradients, 2 runs (7 atoms): 17 s (1,536 k-points) and 31 s (3,200 k-points) on 16 vCPUs (AMD EPYC).", "r²SCAN single point (7 atoms, 672 k-points): 39 s on 4 vCPUs (AMD EPYC).", "Together these used 15 vCPU-minutes."]}}